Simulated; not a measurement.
{"formula": "SmVO4", "space_group": "I4_1/amd", "property": "Bader charges", "method": {"name": "r²SCAN, with Bader's analysis of the density", "program": "our DFT code", "known_error": "In our tests on ten compounds of lanthanides with 4f in the core, our DFT code's charge on the lanthanide was 0.03 to 0.08 e higher than VASP's, and no other element's differed by more."}, "notes": ["A Bader charge is not an oxidation state: in a salt it's usually smaller, and in an alloy it also counts how the atoms share the space.", "Our own script averages the atoms' charges, and gives any maximum of the density on a bond between two like atoms of a non-metal or metalloid to those atoms.", "The remaining notes are on the crystal's structure and ground state.", "Sm is calculated as trivalent, with its 4f electrons held in the core, so their moment and levels are left out. Its PAW file is pslibrary's, regenerated with an added f projector that was set by agreement with VASP.", "Sm's empty 4f level may really lie below the conduction band, and narrow the gap.", "The gap in r²SCAN is usually too narrow, unless a real 4f level lies inside it."], "structure": {"origin_choice": 2, "cell": {"a": 7.271, "c": 6.369}, "sites": [["Sm", "4a", 0, 0.75, 0.125], ["V", "4b", 0, 0.25, 0.375], ["O", "16h", 0, 0.069, 0.204]], "relaxed_in": "r²SCAN", "starting_structure": "a measured one from the Crystallography Open Database"}, "values": {"mean_charges_e": {"Sm": 2.29, "V": 2.27, "O": -1.14}, "mean_basin_volumes_Å3": {"Sm": 14.8, "V": 7.5, "O": 15.5}}, "ground_state": {"method": "r²SCAN", "program": "our DFT code", "energy_above_hull_meV_per_atom": 0, "magnetic_order_without_4f_moments": "none"}, "run_times": {"this_property": ["Our DFT code, r²SCAN single point with Bader charges (12 atoms, 6×6×6 k-mesh): 12 s on 4 vCPUs (AMD EPYC)."]}}